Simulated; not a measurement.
{"material": "amorphous Zn₅₆Ga₂₆Sn₁₈ oxide", "nominal_atomic_percent": {"Ga": 11.26, "O": 56.71, "Sn": 7.79, "Zn": 24.24}, "how_its_cells_were_made": "The learned potential PET-MAD-S 1.6 cooled 6 melts of about 103 atoms (starting temperature 2800 to 3400 K) at 62 to 74 K/ps, with its pressure corrected to DFT's, to 45% of their starting temperature, and then to 300 K in a few ps. VASP, in r²SCAN+rVV10 without spin, then relaxed each glass's atoms and volume at 0 K. Springs kept the hot anions from pairing. So fast a quench leaves more disorder than a real glass has, and the composition may really crystallise or unmix.", "cell": "Number 4 of 6. One cell's values scatter about the glass's.", "atoms_in_the_cell": {"Ga": 12, "O": 59, "Sn": 8, "Zn": 25}, "structure": {"method": "A learned potential's quench, last relaxed in r²SCAN+rVV10 by our DFT code.", "cubic_cell_side_angstrom": 10.732, "positions_angstrom": {"Ga": [[7.34, 1.45, 7.66], [10.25, 2.65, 7.86], [5.6, 3.5, 0.74], [3.66, 8.7, 1.54], [6.32, 8.02, 10.27], [0.6, 9.51, 1.52], [4.63, 0.19, 8.84], [1.19, 1.02, 3.66], [8.69, 5.96, 0.49], [6.18, 9.25, 6.75], [8.45, 6.97, 8.2], [4.94, 2.99, 7.06]], "O": [[5.11, 10.13, 5.34], [1.78, 7.65, 5.52], [0.7, 1.29, 8.17], [0.06, 10.28, 10.56], [7.06, 5.17, 4.56], [3.3, 3.59, 7.69], [3.23, 0.47, 7.61], [0.08, 3.03, 1.53], [10.65, 9.58, 6.67], [0.26, 5.56, 4.53], [10.41, 6.69, 0.26], [4.63, 7.69, 0.31], [3.78, 2.41, 5.37], [3.7, 10.34, 10.31], [1.74, 8.69, 8.69], [7.48, 3.79, 0.96], [5.88, 4.62, 7.35], [6.57, 6.95, 8.77], [9.45, 8.98, 1.59], [8.58, 5.38, 9.45], [2.36, 2.06, 10.45], [7.38, 10.72, 6.5], [8.55, 2.82, 7.33], [1.99, 8.38, 0.8], [1.6, 5.33, 2.33], [5.34, 9.28, 8.41], [1.87, 5.02, 10.25], [6.4, 2.39, 6.08], [10.71, 6.54, 8.05], [7.28, 0.08, 3.29], [8.98, 8.51, 9.25], [0.56, 3.91, 7.0], [9.22, 8.01, 4.34], [3.78, 7.49, 3.05], [8.49, 5.83, 6.6], [1.1, 2.73, 4.26], [10.34, 0.0, 3.71], [0.87, 8.14, 3.1], [7.17, 6.88, 0.81], [5.3, 1.71, 0.72], [1.94, 10.53, 4.83], [10.29, 3.13, 9.68], [6.84, 9.66, 0.23], [6.04, 2.58, 3.44], [5.62, 1.71, 8.45], [7.9, 8.27, 6.82], [3.23, 4.94, 4.69], [8.96, 2.99, 3.66], [1.66, 0.3, 1.97], [9.11, 5.41, 2.33], [3.48, 6.67, 8.25], [6.63, 7.81, 3.44], [5.64, 7.56, 5.87], [4.39, 10.24, 2.23], [8.53, 1.04, 1.04], [8.53, 0.51, 8.87], [5.33, 4.72, 2.28], [5.09, 4.48, 10.09], [3.18, 2.69, 2.22]], "Sn": [[7.57, 7.05, 5.17], [2.13, 6.49, 3.92], [7.4, 4.06, 2.98], [10.7, 4.06, 3.2], [0.36, 9.12, 4.84], [3.43, 0.96, 1.08], [8.75, 10.14, 10.57], [4.26, 3.5, 3.69]], "Zn": [[5.14, 6.44, 7.34], [0.52, 1.38, 10.23], [9.92, 7.18, 2.64], [2.12, 3.57, 5.89], [7.5, 4.08, 6.24], [2.46, 2.1, 8.48], [0.14, 8.09, 9.55], [4.91, 8.59, 4.22], [0.07, 5.05, 9.37], [1.88, 3.63, 0.91], [1.58, 6.49, 0.73], [3.5, 8.35, 9.43], [8.05, 9.09, 2.97], [10.41, 5.5, 6.37], [3.45, 4.93, 9.16], [1.8, 7.2, 7.4], [1.42, 10.29, 7.7], [5.66, 6.65, 2.07], [9.11, 2.78, 0.42], [3.54, 0.44, 5.68], [6.32, 0.31, 1.61], [8.93, 1.11, 2.98], [8.96, 9.87, 7.45], [6.68, 4.95, 9.15], [6.44, 0.91, 4.82]]}}, "density": {"method": "The volume that VASP's r²SCAN+rVV10 gave after the learned potential's quench.", "known_error": "It was 4% from the measured density (root mean square) in 45 oxide glasses and dense films.", "g_per_cm3": 5.86}, "thermal_conductivity": {"method": "Calculated by the harmonic theory of Allen and Feldman, in r²SCAN+rVV10 without spin, by our plane-wave PAW DFT code. That relaxed the cell's atoms again at its volume, to 0.003 eV/Å, and found its force constants by perturbation theory, at 500 eV and Γ. They were interpolated to 4×4×4 wavevectors, with the long-ranged forces of the Born charges. A mode's diffusivity sums its couplings to the others by the heat flux, and we gave that sum's delta function a Gaussian's standard deviation of 0.97 meV, which is four spacings of the lower half of the modes. The modes have Bose–Einstein statistics, and the structure is frozen at every temperature. Anharmonicity, the long free paths of sound waves, any electrons' heat and a film's interfaces are left out.", "known_error": "It usually reads low, and it failed its check on films. For about 55 bulk oxide glasses at room temperature, it gave a median 0.8 of the measured value, and 0.65 to 1.1 for eight in ten. About a quarter of those were measured as diffusivities, which we multiplied by our own heat capacities. For 19 oxide and nitride films the median was 0.8 too, but that range was 0.5 to 1.6, and it predicted the changes between one laboratory's films no better than assuming none. In–Zn and In–Ga–Zn oxides read 0.45 to 0.75, and no oxide of Hf or Zr could be checked. Other temperatures are nearly unchecked, and the cold values can be much lower still, as Si₃N₄'s was at 100 K.", "cautions": ["Some of these results are doubtful; see the notes after them."], "at_300_k_w_per_m_k": 0.876, "along_x_y_and_z_at_300_k_w_per_m_k": [0.866, 0.894, 0.868], "by_temperature_w_per_m_k": {"100 K": 0.503, "150 K": 0.655, "200 K": 0.757, "250 K": 0.828, "300 K": 0.876, "400 K": 0.935, "500 K": 0.967, "600 K": 0.985}, "notes_on_the_results": {"cautions": ["In this cell, some interpolated modes away from Γ are imaginary, and are left out."]}}, "dielectric_response": {"method": "Perturbation theory in r²SCAN+rVV10 by our DFT code, on a shifted 2×2×2 mesh, with the ions' part from the harmonic modes at Γ. One soft mode can dominate that part in a cell.", "known_error": "These weren't themselves checked against measurements. In 356 oxide cells both constants were a median 2% above those of a method in VASP, whose static constant erred by about 25% against measured oxides. That one was 1.6 to 1.8 times too high for five of nine films with much La or Zr, and only 0.4 to 0.6 of the four highest measured constants, those of Nb₂O₅, SrTa₂O₆, LaLuO₃ and a bismuth borate.", "electronic_dielectric_constant": 4.08, "static_dielectric_constant": 17.1, "mean_born_charges_e": {"Ga": 2.94, "O": -2.05, "Sn": 3.95, "Zn": 2.17}}, "run_times": ["r²SCAN+rVV10 relaxation, perturbation theory with a field and Allen–Feldman sums in our DFT code (104 atoms): 681 s on 16 vCPUs (AMD EPYC)."]}